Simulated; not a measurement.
{"formula": "Ni4IrCu4", "space_group": "I4/mmm", "property": "magnetic ordering temperature, exchange couplings and magnons", "method": {"name": "r²SCAN linear response, with a classical Monte Carlo", "program": "The DFT code and UppASD 6.0.2"}, "notes": ["The spins are turned slightly, with all the electrons free to relax, and the energy is mapped on E = −Σ J e·e over pairs of unit vectors, so a positive J favours parallel spins.", "The Curie–Weiss temperature is much rougher than an ordering temperature, and can have the wrong sign where couplings compete.", "A coupling's neighbours are the number of such pairs that an atom of its first site has, on average.", "The values leave out spin–orbit coupling.", "The remaining notes are on the crystal's structure and ground state.", "The magnetic orders were compared without spin–orbit coupling, which is strong on Ir, and can change which is lowest."], "caution": "Some of these results are doubtful; see the notes after them.", "values": {"curie_temperature_K": 171, "mean_field_temperature_K": 338, "curie_weiss_temperature_K": 323, "model_keeps_the_order": true, "magnon_bandwidth_meV": 675, "spin_wave_stiffness_meV_Å2": 266, "exchange_stiffness_pJ_per_m": 2.8, "mean_spins_with_what_they_induce_μB": {"Ni": 0.52, "Ir": 0.61}, "chief_couplings": [{"pair": "Ni–Ni", "distance_Å": 2.51, "neighbours": 2, "J_meV": 8.0}, {"pair": "Ni–Ni", "distance_Å": 2.54, "neighbours": 2, "J_meV": 7.4}, {"pair": "Ni–Ni", "distance_Å": 3.55, "neighbours": 1, "J_meV": -3.3}, {"pair": "Ni–Ni", "distance_Å": 3.58, "neighbours": 2, "J_meV": -0.9}, {"pair": "Ni–Ni", "distance_Å": 4.37, "neighbours": 4, "J_meV": 2.3}, {"pair": "Ni–Ni", "distance_Å": 4.37, "neighbours": 8, "J_meV": 0.8}, {"pair": "Ni–Ir", "distance_Å": 2.52, "neighbours": 2, "J_meV": 18.4}, {"pair": "Ni–Ir", "distance_Å": 3.58, "neighbours": 1, "J_meV": -2.0}, {"pair": "Ni–Ir", "distance_Å": 5.06, "neighbours": 2, "J_meV": -2.2}, {"pair": "Ir–Ir", "distance_Å": 3.58, "neighbours": 2, "J_meV": 2.6}]}, "structure": {"cell": {"a": 7.568, "c": 3.578}, "sites": [["Ni", "8h", 0.3341, 0.3341, 0], ["Ir", "2a", 0, 0, 0], ["Cu", "8i", 0.3355, 0, 0]], "relaxed_in": "r²SCAN", "starting_structure": "a calculated one from the Alexandria database"}, "ground_state": {"method": "r²SCAN", "program": "dft", "energy_above_hull_meV_per_atom": 83, "magnetic_order": "ferromagnetic", "kind_of_order_is_decided_in_this_method": false}, "notes_on_the_results": {"notes": ["In this calculation it is a metal.", "All of one atom's couplings add up to: Ni +64.6, Ir +142 meV. The model fades them out between 12 and 24 Å, and each sum is of the faded ones, though the chief couplings are given whole.", "In the model this order is stable against every small turn, so no spiral, canting or other order lies lower.", "Moments this small change their size as they turn, which the model leaves out, so the temperatures may be wrong by a factor of two or more. Couplings that oppose this order cancel 39% of those that favour it. The Monte Carlo's figure is sensitive to errors in that share.", "The magnons are from linear spin-wave theory without anisotropy. Their stiffness is the geometric mean of three principal values that run from 210 to 430 meV Å². The higher magnons would be broadened by the electrons' spin flips. The model holds these small moments at a fixed size, so its magnons may be far off.", "The response is on a k-mesh of 1,029 points, with a smearing of 0.1 eV.", "A metal's distant couplings converge slowly. In our test on 142 metals of up to 16 atoms, by the force theorem, a k-mesh 1.5 times as fine, with the couplings faded out by 36 Å, changed the mean-field temperature by a median 1%. It changed those stiffnesses and magnon speeds that we would give as values by a median 3%, and one in ten by over 14%, and it reversed the order's stability against small turns in 9 of the metals.", "The remaining notes are on the crystal's structure and ground state.", "The magnetic order is undecided, since the lowest states are too close to rank with confidence. DFT often gives a metal weak moments that the real one lacks, so this one's may not be real."]}, "run_times": {"this_property": ["r²SCAN single point (9 atoms, 160 k-points, spin-polarised, light settings): 26 s on 4 vCPUs (Intel Xeon).", "r²SCAN single point with exchange couplings (9 atoms, 1,029 k-points, spin-polarised): 4.5 min on 16 vCPUs (Intel Xeon).", "UppASD, classical Heisenberg Monte Carlo temperature scan with the model's ground state and spin waves (5 spins and 7,096 couplings per cell, supercells of some thousands of spins): 8.1 min on 4 vCPUs (AMD EPYC).", "Together these used 1.8 vCPU-hours."]}}